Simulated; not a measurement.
{"formula": "MnAu3Zn4", "space_group": "C2/m", "property": "Mössbauer parameters", "of": {"nucleus": "197Au"}, "method": {"name": "r²SCAN", "program": "dft", "known_error": "Those of linear gold(I) were 11 to 38% too small, and those of square-planar gold(III) up to 1.9 mm/s off, most of all where the measured one is near zero. These runs use the DFT code's usual PAW data, as the ground state did."}, "notes": ["The hyperfine field rests on the calculated magnetic order, leaves out its orbital and dipolar parts, which can be as large, and isn't given as a value. It has hardly been tested at this nucleus, and may be several times off.", "Spin–orbit coupling is left out, which can move the gradients at and beside Au. In our tests it moved some heavy elements' by next to nothing, and Bi's in Bi₂Se₃ by over half.", "The gradients are those of the magnetic state, whose order, uneven filling of the orbitals or slight distortion can give a site a gradient or an asymmetry that the structure's symmetry forbids.", "Where the asymmetry is near 1, the signs and Vzz's axis say little.", "The remaining notes are on the crystal's structure and ground state.", "r²SCAN can give a metal moments that are too large, or that the real one lacks, and can choose the wrong order."], "caution": "Some of these results are doubtful; see the notes after them.", "structure": {"cell": {"a": 18.041, "b": 2.945, "c": 4.881, "beta": 105.67}, "sites": [["Mn", "2a", 0, 0, 0], ["Au", "2d", 0, 0.5, 0.5], ["Au", "4i", 0.2549, 0, 0.2539], ["Zn", "4i", 0.1237, 0, 0.4518], ["Zn", "4i", 0.3751, 0, 0.0265]], "relaxed_in": "r²SCAN", "starting_structure": "a calculated one from the Alexandria database"}, "values": {"sites": {"Au1": {"isomer_shift_mm_per_s": null, "quadrupole_splitting_mm_per_s": 0.51, "Vzz_1e21_V_per_m2": 4.26, "asymmetry": 0.91, "Vzz_axis": "along a", "contact_hyperfine_field_T": null}, "Au2": {"isomer_shift_mm_per_s": null, "quadrupole_splitting_mm_per_s": 1.03, "Vzz_1e21_V_per_m2": 9.33, "asymmetry": 0.49, "Vzz_axis": "at 42° to its shortest bond (to Zn)", "contact_hyperfine_field_T": null}}}, "ground_state": {"method": "r²SCAN", "program": "dft", "energy_above_hull_meV_per_atom": 76, "magnetic_order": "antiferromagnetic"}, "notes_on_the_results": {"notes": ["The parameters are for atoms at rest. Velocities are for the γ ray of 77.3 keV. The splitting has the sign of eQVzz, for the ground level's tabulated quadrupole moment Q of +547 mb (Stone, IAEA, INDC(NDS)-0833, 2021). A site's number counts its element's sites in the structure's order.", "At Au1 the isomer shift comes out as +2.30 mm/s.", "At Au1, a coarser mesh of k-points changes the quadrupole splitting by 0.04 mm/s.", "At Au1 the calculation gives a contact hyperfine field of zero.", "At Au2 the isomer shift comes out as +0.71 mm/s.", "At Au2 the calculation gives a contact hyperfine field of size 10.8 T.", "By Löwdin's projections in the DFT code, Au1's d orbitals hold 9.73 electrons, and dxy + dx²−y² − (dxz + dyz)/2 − dz² is −0.01, with z along the axis of Vzz; Au2's d orbitals hold 9.78 electrons, and dxy + dx²−y² − (dxz + dyz)/2 − dz² is +0.01, with z along the axis of Vzz. These counts move charge from anions to cations, so they compare only between sites with like neighbours, and to about 0.03 electron. A positive imbalance makes Vzz more positive, but uneven p orbitals, which aren't counted, often outweigh it.", "The isomer shift is against a source in Pt, from the density at the nucleus by a straight line that is fitted to the measured shifts of 12 sites. It misses those by nearly a fifth of their range, so the shift isn't given as a value."]}, "run_times": {"this_property": ["r²SCAN single point with electric field gradients, 3 runs (16 atoms, 840 k-points, spin-polarised): 2.6 to 11 min each on 16 vCPUs (Intel Xeon), summing to 20 min.", "r²SCAN search for the lowest filling of the orbitals with electric field gradients (16 atoms, 840 k-points, spin-polarised): 4.9 min on 16 vCPUs (Intel Xeon).", "r²SCAN single point with electric field gradients on a coarser k-mesh as a check (16 atoms, 400 k-points, spin-polarised): 3.0 min on 16 vCPUs (Intel Xeon).", "r²SCAN single point (16 atoms, 400 k-points, spin-polarised): 4.4 min on 16 vCPUs (Intel Xeon).", "Together these used 8.5 vCPU-hours."]}}